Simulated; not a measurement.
{"formula": "Rb2Li2ZrTe4", "space_group": "C222", "property": "band gap under pressure", "method": {"name": "r²SCAN+rVV10, from cells of slightly less and more volume with the shape and atoms relaxed, at 0 K", "program": "dft", "known_error": "In our tests of r²SCAN on nine mostly stiff crystals without moments, the gap's dE/d ln V was on average 1.0 eV from the measured one and its dE/dP 7 meV per GPa, though a soft crystal's error per GPa can be many times that."}, "notes": ["The slopes leave out spin–orbit coupling, which can change them.", "The remaining notes are on the crystal's structure and ground state.", "The gap in r²SCAN+rVV10 is typically 20 to 30% too narrow, by our tests."], "structure": {"cell": {"a": 6.597, "b": 14.569, "c": 6.584}, "sites": [["Rb", "4k", 0.25, 0.25, 0.2567], ["Li", "2a", 0, 0, 0], ["Li", "2c", 0.5, 0, 0.5], ["Zr", "2b", 0, 0.5, 0], ["Te", "8l", 0.242, 0.3937, 0.7584]], "relaxed_in": "r²SCAN+rVV10", "starting_structure": "a calculated one, made by putting other elements into a structure from the Materials Project or the Crystallography Open Database and relaxing it with the learned potential PET-OMat"}, "values": {"gap_slope_with_pressure_meV_per_GPa": -115, "gap_slope_with_log_volume_eV": 1.84, "least_direct_gap_slope_with_log_volume_eV": 1.84, "hydrostatic_bulk_modulus_GPa": 16.0}, "ground_state": {"method": "r²SCAN+rVV10", "program": "dft", "energy_above_hull_meV_per_atom": 9, "band_gap_eV": 1.84, "band_gap_with_spin_orbit_eV": 1.81, "magnetic_order": "none"}, "notes_on_the_results": {"notes": ["With 2% less and more volume (steps of 0.02 in ln V), and the shape and atoms relaxed, the pressure changes by +0.34 and −0.30 GPa, which is a bulk modulus of 16.0 GPa. Each 1% of volume changes a by 0.33%, b by 0.36% and c by 0.31%.", "The r²SCAN+rVV10 gap changes by −37 meV when squeezed and by +37 meV when stretched, so dE/d ln V is 1.84 eV and dE/dP is −115.0 meV per GPa.", "The gap stays direct, so the least direct gap has nearly the same slope."]}, "run_times": {"this_property": ["r²SCAN+rVV10 relaxation in a fixed cell, 6 runs (9 atoms, 128 k-points): from 6 s (2 steps) to 34 s (4 steps) on 16 vCPUs, summing to 1.8 min.", "r²SCAN+rVV10 single point with band energies, 3 runs (9 atoms, 36 k-points): from 21 s (bands at 29 k-points) to 27 s (bands at 39 k-points) on 4 vCPUs (Intel Xeon), summing to 72 s.", "Together these used 34 vCPU-minutes."]}}